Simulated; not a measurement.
{"formula": "KLaHgBr6", "space_group": "P-31c", "property": "orbital make-up of the electronic states", "method": {"name": "r²SCAN+rVV10, with Löwdin's projections of the states", "program": "our DFT code", "known_error": "In our tests on 61 crystals, our DFT code and VASP agreed within 0.05 eV on a centre and 1 point on a share nine times in ten, but another choice of orbitals often changes a share by 10 to 60% of itself, and typically moves a centre by 0.1 eV, or by 0.3 for an early metal's d and 0.7 for a metal's p."}, "notes": ["Our DFT code projects the states on free atoms' orbitals, made orthogonal by Löwdin's method, and our own script averages over energy, so counts and shares are approximate.", "A shell's centre is the mean energy of the middle 80% of its filled states, over all its element's atoms, and its marks are the means around their 10% and 90% points. Its count includes its share of the bonds, so a formally empty shell has one too.", "Energies are from the valence-band top, and states are counted down to −12 eV, or −17 for K 3p, La 5d, Hg 5d and Br 4p. A shell may have gaps between its marks, so its centre is a mean and needn't be a level. Weight in a distant band can pull a mark far out, and the centre too.", "The shares of the highest filled and the lowest empty state are means over any states that are degenerate with them. Those within 0.3 eV can differ, since a flatter band nearby can outweigh that state.", "The d shell of La is wide enough to take in part of the neighbours' states, so its weight in the filled states can be too high.", "The f shell of La is empty in the free atom, so its count is mixed in from other states, and its weight in the filled states depends much on the projection.", "r²SCAN puts the empty f levels of La too low, so their share of the lowest empty states can be too high.", "These states are calculated without spin–orbit coupling, which would split Br 4p and Hg 5d.", "The remaining notes are on the crystal's structure and ground state.", "The gap of a halide in r²SCAN+rVV10 is typically 25 to 35% too narrow, by our tests."], "caution": "Some of these results are doubtful; see the notes after them.", "values": {"filled_shells": {"K 3p": {"electrons_per_atom": 6.0, "centre_eV": -11.74, "lower_mark_eV": -11.8, "upper_mark_eV": -11.7}, "La 5d": {"electrons_per_atom": 1.6, "centre_eV": null, "lower_mark_eV": null, "upper_mark_eV": -0.7}, "La 4f": {"electrons_per_atom": 0.2, "centre_eV": -0.73, "lower_mark_eV": -1.5, "upper_mark_eV": -0.3}, "Hg 5d": {"electrons_per_atom": 10.0, "centre_eV": -5.18, "lower_mark_eV": -5.4, "upper_mark_eV": -4.1}, "Br 4p": {"electrons_per_atom": 5.5, "centre_eV": -1.09, "lower_mark_eV": -2.4, "upper_mark_eV": -0.2}}, "shares_within_0.3_eV_of_the_valence_band_top_percent": {"Br 4p": 91, "Hg 5d": 7, "La 5d": 1, "the rest": 1}, "shares_within_0.3_eV_of_the_conduction_band_bottom_percent": {"Br 4p": 30, "La 5d": 10, "La 4f": 3, "the rest": 57}, "shares_of_the_highest_filled_state_percent": {"Br 4p": 91, "Hg 5d": 8, "La 4f": 1, "the rest": 1}, "shares_of_the_lowest_empty_state_percent": {"Br 4p": 24, "La 5d": 9, "La 4f": 1, "the rest": 66}}, "structure": {"cell": {"a": 7.378, "c": 13.822}, "sites": [["K", "2b", 0, 0, 0], ["La", "2c", "1/3", "2/3", 0.25], ["Hg", "2d", "2/3", "1/3", 0.25], ["Br", "12i", 0.0131, 0.3718, 0.6289]], "relaxed_in": "r²SCAN+rVV10", "starting_structure": "a calculated one from the Alexandria database"}, "ground_state": {"method": "r²SCAN+rVV10", "program": "our DFT code", "energy_above_hull_meV_per_atom": 85, "magnetic_order": "none"}, "notes_on_the_results": {"notes": ["Part of La 5d lies far down, among the s bands, which pull its lower mark down to −13.2 eV, and can pull its centre too, which comes out at −2.81 eV, so neither is given as a value.", "The highest energy at which K 3p holds most of the states is −11.71 eV, and the next band begins 6.35 eV above that.", "The rest of the states lies in shells that aren't named, such as most elements' outer s, or in no orbital, as between the atoms. At the conduction-band bottom it is so large that the named shells are a poor description. Most metals' empty p shells aren't projected on, so their neighbours' counts and shares take in part of that weight."]}, "run_times": {"this_property": ["Our DFT code, r²SCAN+rVV10 single point with density of states (18 atoms, 48 k-points, 324-point k-mesh for the density of states): 57 s on 16 vCPUs (Intel Xeon)."]}}